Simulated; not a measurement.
{"formula": "CsCuO", "space_group": "Cmcm", "property": "spin–orbit splittings at the band edges", "method": {"name": "r²SCAN with spin–orbit coupling", "program": "dft", "known_error": "In our tests on 11 semiconductors with no atom heavier than tellurium, r²SCAN's split-off energies were typically 5% under the measured ones (in Carrier and Wei, arXiv:cond-mat/0403409), while its gaps are usually too narrow, and its spin splittings have had only one test against measurement (Sakano et al., arXiv:1205.3005)."}, "notes": ["The bands, and so the gap, were made self-consistent with spin–orbit coupling, with no atom moved.", "The crystal has an inversion, which with time reversal keeps every level twofold, so no band's spins are split.", "Coordinates of k are in the reciprocal axes of the conventional cell.", "The remaining notes are on the crystal's structure and ground state.", "r²SCAN+rVV10 puts Cu's and Ag's filled d levels too high, so such a compound's gap is typically 0.8 to 1.5 eV too narrow, and can close."], "values": {"r²SCAN_gap_without_the_coupling_eV": 1.25, "r²SCAN_gap_with_the_coupling_eV": 1.25, "valence_top_at": "Γ", "conduction_bottom_at": "near k = (0, 0.21, 0)", "valence_spin_splitting_meV": 0, "valence_spin_splitting_coefficient_α_eV_Å": 0, "conduction_spin_splitting_meV": 0, "conduction_spin_splitting_coefficient_α_eV_Å": 0}, "structure": {"cell": {"a": 5.958, "b": 10.303, "c": 4.925}, "sites": [["Cs", "4c", 0, 0.317, 0.25], ["Cu", "4a", 0, 0, 0], ["O", "4c", 0, 0.8709, 0.25]], "relaxed_in": "r²SCAN+rVV10", "starting_structure": "a measured one from the Crystallography Open Database"}, "ground_state": {"method": "r²SCAN+rVV10", "program": "dft", "energy_above_hull_meV_per_atom": 0, "magnetic_order": "none"}, "notes_on_the_results": {"notes": ["Without the coupling, neither edge is a threefold level that lies clear of the other bands, so no split-off energy is given."]}, "run_times": {"this_property": ["r²SCAN single point, 2 runs (6 atoms): 5 s (72 k-points) and 9 s (256 k-points) on 4 vCPUs (AMD EPYC).", "r²SCAN single point with band energies, 3 runs (6 atoms, 72 k-points): from 5 s (bands at 26 k-points) to 10 s (bands at 85 k-points) on 4 vCPUs (AMD EPYC), summing to 21 s.", "r²SCAN+SOC single point with band energies (6 atoms, 72 k-points, with a search for the band edges over many further k-points): 8 s on 16 vCPUs (AMD EPYC).", "Together these used 4.5 vCPU-minutes."]}}